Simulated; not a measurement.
{"formula": "Tl5In3Se8", "space_group": "P-42m", "property": "orbital make-up of the electronic states", "method": {"name": "r²SCAN+rVV10, with Löwdin's projections of the states", "program": "our DFT code", "known_error": "In our tests on 61 crystals, our DFT code and VASP agreed within 0.05 eV on a centre and 1 point on a share nine times in ten, but another choice of orbitals often changes a share by 10 to 60% of itself, and typically moves a centre by 0.1 eV, or by 0.3 for an early metal's d and 0.7 for a metal's p."}, "notes": ["Our DFT code projects the states on free atoms' orbitals, made orthogonal by Löwdin's method, and our own script averages over energy, so counts and shares are approximate.", "A shell's centre is the mean energy of the middle 80% of its filled states, over all its element's atoms, and its marks are the means around their 10% and 90% points. Its count includes its share of the bonds, so a formally empty shell has one too.", "Energies are from the valence-band top, and states are counted down to −17 eV. A shell may have gaps between its marks, so its centre is a mean and needn't be a level. Weight in a distant band can pull a mark far out, and the centre too.", "The shares of the highest filled and the lowest empty state are means over any states that are degenerate with them. Those within 0.3 eV can differ, since a flatter band nearby can outweigh that state.", "The rest of the states lies in shells that aren't named, such as most elements' outer s, or in no orbital, as between the atoms.", "These states are calculated without spin–orbit coupling, which would split In 5p, Se 4p and Tl 6p.", "The remaining notes are on the crystal's structure and ground state.", "Without spin–orbit coupling, a narrow gap in r²SCAN+rVV10 of a compound of Sb, Te, Hg or Tl can be too wide as well as too narrow."], "structure": {"cell": {"a": 8.052, "c": 6.901}, "sites": [["Tl", "1a", 0, 0, 0], ["Tl", "2e", 0.5, 0, 0], ["Tl", "2f", 0.5, 0, 0.5], ["In", "1b", 0.5, 0.5, 0.5], ["In", "1c", 0, 0, 0.5], ["In", "1d", 0.5, 0.5, 0], ["Se", "4n", 0.177, 0.177, 0.2578], ["Se", "4n", 0.3266, 0.3266, 0.7503]], "relaxed_in": "r²SCAN+rVV10", "starting_structure": "a calculated one from the Materials Project"}, "values": {"filled_shells": {"Tl 6s": {"electrons_per_atom": 1.7, "centre_eV": -5.0, "lower_mark_eV": -6.7, "upper_mark_eV": -1.4}, "Tl 6p": {"electrons_per_atom": 1.1, "centre_eV": null, "lower_mark_eV": null, "upper_mark_eV": -1.7}, "In 5s": {"electrons_per_atom": 1.0, "centre_eV": -6.14, "lower_mark_eV": -12.6, "upper_mark_eV": -4.0}, "In 5p": {"electrons_per_atom": 1.6, "centre_eV": null, "lower_mark_eV": null, "upper_mark_eV": -1.9}, "Se 4p": {"electrons_per_atom": 4.5, "centre_eV": -2.44, "lower_mark_eV": -5.5, "upper_mark_eV": -1.1}}, "shares_within_0.3_eV_of_the_valence_band_top_percent": {"Se 4p": 70, "Tl 6s": 27, "Tl 6p": 2, "the rest": 1}, "shares_within_0.3_eV_of_the_conduction_band_bottom_percent": {"Se 4p": 41, "Tl 6s": 27, "Tl 6p": 16, "In 5s": 9, "In 5p": 2, "the rest": 6}, "shares_of_the_highest_filled_state_percent": {"Se 4p": 71, "Tl 6s": 28, "the rest": 1}, "shares_of_the_lowest_empty_state_percent": {"Se 4p": 35, "Tl 6s": 26, "Tl 6p": 19, "In 5s": 11, "In 5p": 1, "the rest": 7}}, "ground_state": {"method": "r²SCAN+rVV10", "program": "our DFT code", "energy_above_hull_meV_per_atom": 1, "magnetic_order": "none"}, "notes_on_the_results": {"notes": ["Part of Tl 6p lies far down, among the s bands, which pull its lower mark down to −13.1 eV, and can pull its centre too, which comes out at −4.77 eV, so neither is given as a value.", "Part of In 5p lies far down, among the s bands, which pull its lower mark down to −13.0 eV, and can pull its centre too, which comes out at −5.72 eV, so neither is given as a value."]}, "run_times": {"this_property": ["Our DFT code, r²SCAN+rVV10 single point with density of states (16 atoms, 80 k-points, 392-point k-mesh for the density of states): 70 s on 16 vCPUs (Intel Xeon)."]}}